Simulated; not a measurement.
{"formula": "NH4VO2(HPO4)", "space_group": "Pca2_1", "property": "effective masses", "method": {"name": "r²SCAN+rVV10 without spin–orbit coupling or phonons, as the bare bands' conductivity masses, averaged over each edge's carriers at 300 K", "program": "The DFT code and BoltzTraP2 26.3.1"}, "notes": ["A carrier's mass is the harmonic mean over directions.", "The distance to the next band is the least at one k-point, among the states within 0.1 eV of the edge.", "Values are capped at 50 mₑ. A heavier mass is only rough, and the interpolation's noise can make it far too light.", "The remaining notes are on the crystal's structure and ground state.", "In our tests on thirteen oxides of pentavalent V, the gap in r²SCAN was from 13% narrower than the measured one to 30% wider, and more often wider."], "caution": "Some of these results are doubtful; see the notes after them.", "structure": {"cell": {"a": 6.753, "b": 8.59, "c": 9.129}, "sites": [["N", "4a", 0.2277, 0.2035, 0], ["H", "4a", 0.1232, 0.1801, 0.4903], ["H", "4a", 0.1631, 0.2256, 0.9004], ["H", "4a", 0.1618, 0.1067, 0.0448], ["H", "4a", 0.2101, 0.2981, 0.0682], ["H", "4a", 0.2257, 0.9082, 0.9039], ["V", "4a", 0.0337, 0.5193, 0.7616], ["P", "4a", 0.1857, 0.8081, 0.1937], ["O", "4a", 0.019, 0.7034, 0.2545], ["O", "4a", 0.0405, 0.5461, 0.9333], ["O", "4a", 0.1203, 0.7132, 0.6816], ["O", "4a", 0.1265, 0.8841, 0.0516], ["O", "4a", 0.2097, 0.4474, 0.2075], ["O", "4a", 0.2177, 0.9428, 0.3065]], "relaxed_in": "r²SCAN+rVV10", "starting_structure": "a measured one from the Crystallography Open Database"}, "values": {"electron_mass_mₑ": 5.7, "electron_masses_by_direction_mₑ": {"along a": 1.9, "along b": "over 50", "along c": "over 50"}, "electron_density_of_states_mass_mₑ": 14, "effective_density_of_conduction_states_at_300_K_per_cm3": 1.3e+21, "conduction_bottom_at": "Γ", "distance_to_the_next_conduction_band_eV": 0.0, "hole_mass_mₑ": 5.5, "hole_masses_by_direction_mₑ": {"along c": 2.6, "along a": 7.5, "along b": 31}, "hole_density_of_states_mass_mₑ": 6.2, "effective_density_of_valence_states_at_300_K_per_cm3": 3.9e+20, "valence_top_at": "Γ", "distance_to_the_next_valence_band_eV": 0.01}, "ground_state": {"method": "r²SCAN+rVV10", "program": "dft", "energy_above_hull_meV_per_atom": 6, "magnetic_order": "none"}, "notes_on_the_results": {"notes": ["Electrons, whose edge lies at Γ: 1.90 mₑ along a, 780 along b and 1500 along c, with a harmonic mean of 5.68. Their density-of-states mass, with all bands and valleys, is 13.8 mₑ. At the edge's own wavevector, the next band lies 0.01 eV higher. Among the states within 0.1 eV of the edge, that vertical distance falls to zero."], "on_the_method": {"known_error": "We have no test on bands as narrow as its electrons' and holes', whose masses depend strongly on the functional, and whose real carriers often hop as small polarons."}}, "run_times": {"this_property": ["r²SCAN+rVV10 single point with band energies, 6 runs (56 atoms, 24 k-points): from 13 s (bands at 1 k-point) to 1.9 min (bands at 320 k-points) on 16 vCPUs (AMD EPYC), summing to 5.5 min.", "BoltzTraP2, band interpolation and Boltzmann transport (56 atoms, 12 bands, 201 irreducible k-points): 4 s on 4 vCPUs (AMD EPYC).", "Together these used 89 vCPU-minutes."]}}